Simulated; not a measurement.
{"formula": "C3H4KN7O", "space_group": "P2_1", "property": "Seebeck coefficient against doping and temperature", "of": {"carriers": "holes"}, "method": {"name": "Boltzmann equation at a constant relaxation time, on HSE06's bands with spin–orbit coupling, as our own script fitted them to its levels and r²SCAN's", "program": "The DFT code and BoltzTraP2 26.3.1", "known_error": "In our only tests with gaps over 1 eV in r²SCAN, on three oxides and TiCoSb, whose gaps reach 2.2 eV, it fell short of all 14 measured coefficients, typically by a third. Our checks add no k-points between the lines that a note describes, so a value can occasionally be off by several times what they show, above all where many bands cross near an edge, as in a supercell."}, "notes": ["Each mass is that of one parabolic band with as many holes and the same conductivity or Seebeck coefficient.", "While one sign of carrier conducts, the coefficient depends on how the relaxation time changes with energy, and not on its length. The second set of values has scattering in proportion to the density of states, which in doped crystals missed measurements by more, nearly always falling short, and sometimes had the wrong sign.", "Doping only moves the Fermi level in the static crystal's bands, which is crude at 10²¹ per cm³. Phonon drag and polarons are left out, and whether the crystal can be so doped or so heated isn't calculated.", "The remaining notes are on the crystal's structure and ground state.", "The gap in r²SCAN+rVV10 is typically 20 to 30% too narrow, by our tests."], "caution": "Some of these results are doubtful; see the notes after them.", "values": {"net_doping_per_cm3": [1e+18, 1e+19, 1e+20, 1e+21], "seebeck_coefficient_microvolt_per_K": {"300 K": [725, 526, 328, 131], "600 K": [775, 576, 378, 178], "900 K": [797, 599, 400, 199]}, "seebeck_coefficient_with_scattering_by_density_of_states_microvolt_per_K": {"300 K": [713, 514, 316, 125], "600 K": [784, 586, 388, 195], "900 K": [814, 616, 418, 219]}, "seebeck_coefficient_by_axis_microvolt_per_K": {"best conducting": {"300 K": [715, 517, 319, 131], "600 K": [790, 592, 394, 200], "900 K": [817, 618, 420, 219]}, "second": {"300 K": [741, 542, 343, 132], "600 K": [751, 552, 352, 139], "900 K": [758, 559, 360, 153]}, "third": {"300 K": [null, null, null, null], "600 K": [null, null, null, null], "900 K": [null, null, null, null]}}, "conductivity_over_relaxation_time_1e18_per_ohm_m_s": {"300 K": [0.0043, 0.043, 0.42, 3.8], "600 K": [0.0034, 0.034, 0.34, 3.1], "900 K": [0.0029, 0.029, 0.29, 2.7]}, "conductivity_over_relaxation_time_by_axis_1e18_per_ohm_m_s": {"best conducting": {"300 K": [0.0078, 0.078, 0.77, 6.9], "600 K": [0.0062, 0.062, 0.62, 6.1], "900 K": [0.0058, 0.058, 0.58, 5.7]}, "second": {"300 K": [0.0049, 0.049, 0.49, 4.6], "600 K": [0.0039, 0.039, 0.38, 3.3], "900 K": [0.0028, 0.028, 0.28, 2.4]}, "third": {"300 K": [null, null, null, null], "600 K": [null, null, null, null], "900 K": [null, null, null, null]}}, "fermi_level_below_the_valence_band_top_eV": {"300 K": [-0.17, -0.11, -0.05, 0.03], "600 K": [-0.37, -0.26, -0.14, 0.0], "900 K": [-0.6, -0.42, -0.24, -0.04]}, "conductivity_mass_in_electron_masses": {"300 K": [6.6, 6.6, 6.7, 7.3], "600 K": [8.3, 8.3, 8.4, 9.0], "900 K": [9.8, 9.8, 9.8, 10]}, "seebeck_mass_in_electron_masses": {"300 K": [6.0, 6.0, 5.9, 5.1], "600 K": [4.4, 4.4, 4.4, 4.0], "900 K": [3.5, 3.5, 3.5, 3.2]}, "highest_power_factor_over_relaxation_time_1e10_W_per_m_K2_s": {"300 K": 7.3, "600 K": 10, "900 K": 11}, "doping_at_that_power_factor_per_cm3": {"300 K": 6e+20, "600 K": 9e+20, "900 K": 1e+21}, "seebeck_coefficient_at_that_power_factor_microvolt_per_K": {"300 K": 180, "600 K": 188, "900 K": 199}, "gap_of_these_bands_eV": 5.26}, "structure": {"cell": {"a": 3.61, "b": 12.369, "c": 7.589, "beta": 94.21}, "sites": [["K", "2a", 0.0134, 0, 0.165], ["C", "2a", 0.2068, 0.7942, 0.8429], ["C", "2a", 0.3597, 0.142, 0.8106], ["C", "2a", 0.3934, 0.7506, 0.0027], ["O", "2a", 0.4762, 0.5459, 0.5735], ["N", "2a", 0.038, 0.3092, 0.4167], ["N", "2a", 0.0788, 0.4017, 0.3354], ["N", "2a", 0.0725, 0.895, 0.8292], ["N", "2a", 0.1398, 0.739, 0.6923], ["N", "2a", 0.3669, 0.2399, 0.738], ["N", "2a", 0.4906, 0.6449, 0.024], ["N", "2a", 0.4778, 0.8116, 0.1445], ["H", "2a", 0.2544, 0.2661, 0.6133], ["H", "2a", 0.2491, 0.0714, 0.7418], ["H", "2a", 0.3308, 0.5062, 0.4805], ["H", "2a", 0.3495, 0.6145, 0.5917]], "relaxed_in": "r²SCAN+rVV10", "starting_structure": "a measured one from the Crystallography Open Database"}, "ground_state": {"method": "r²SCAN+rVV10", "program": "dft", "energy_above_hull_meV_per_atom": 187, "magnetic_order": "none"}, "notes_on_the_results": {"notes": ["The holes are so heavy that they may hop rather than move in bands, which the calculation assumes.", "The bands are r²SCAN's, corrected by a fit to HSE06's own levels at 38 k-points. Near the edges the fit misses a point that is left out of it by about 2 meV, on average.", "The bands have a gap of 5.26 eV.", "The sums count the calculated bands' states within 1.2 eV of the band edges, with BoltzTraP2's limit on the Fermi function's argument (fd._FD_XMAX) set to 60. For the second set, our script finds the mean squared velocity at each energy in bins of 0.005 meV, on up to eight randomly shifted k-meshes.", "BoltzTraP2 interpolated the bands from 161 k-points that symmetry leaves distinct, and misses further points near the edges by about 1 meV. The crystal's lattice planes lie up to 12.4 Å apart, so each k-point near a band edge was put on a line of 12 across the zone, at right angles to those planes. As a check, the sums were repeated with lines of half as many, and with a Fourier series that is smoother from one line to the next, each time with other random shifts. That changes the given tables of Seebeck coefficients and conductivities by 2% or less, with a coefficient's size taken as at least 86 μV/K and at most 500. Any that it changes by over 5%, or doesn't give, is null, as is an axis's coefficient wherever its conductivity is. So is any mass or power factor that rests on one, or itself changes by over 10%, or whose best doping isn't settled. The values along an axis are null wherever it conducts under 2% as well as the best, since the fit's errors of a few meV can exceed the bands' own dispersion along it.", "The values without an axis are for grains of all orientations side by side. In so low a symmetry the axes are the conductivity's principal ones, which are found anew at each doping and temperature. It can conduct under 5% as well along the third as it does at best, so the coefficient there is of little use.", "The highest power factor is sought among the dopings of 10¹⁷ to 10²¹ per cm³ that give the coefficient the carriers' own sign, and leave the Fermi level within 0.5 eV of the gap. At 900 K it is still rising at one of those limits."]}, "run_times": {"this_property": ["r²SCAN single point (32 atoms, 30 k-points): 23 s on 4 vCPUs (AMD EPYC).", "r²SCAN single point (32 atoms, 135 k-points): 18 s on 16 vCPUs (AMD EPYC).", "r²SCAN single point with band energies, 3 runs (32 atoms, 30 k-points): from 11 s (bands at 21 k-points) to 26 s (bands at 100 k-points) on 16 vCPUs (AMD EPYC), summing to 50 s.", "r²SCAN+SOC single point with band energies, 3 runs (32 atoms, 30 k-points): from 20 s (bands at 8 k-points) to 1.8 min (bands at 36 k-points) on 16 vCPUs, summing to 3.2 min.", "Gaussian-process model of a hybrid's correction to the bands, 3 runs: 1 to 2 s each on 4 vCPUs (Intel Xeon), summing to 4 s.", "HSE06+SOC single point with band energies, 2 runs (32 atoms, 12 k-points, light settings): 3.0 min (bands at 18 k-points) and 3.7 min (bands at 12 k-points) on 16 vCPUs (AMD EPYC).", "r²SCAN+SOC single point with band energies, 2 runs (32 atoms, 30 k-points): 1.7 min (bands at 60 k-points) and 1.8 min (bands at 61 k-points) on 16 vCPUs (Intel Xeon).", "BoltzTraP2, band interpolation and Boltzmann transport, 3 runs (32 atoms, 16 bands): from 23 s (161 irreducible k-points) to 27 s (92 irreducible k-points) on 4 vCPUs (Intel Xeon), summing to 73 s.", "Together these used 4.0 vCPU-hours."]}}